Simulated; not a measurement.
{"formula": "Y3Ga4Al7", "space_group": "C2/m", "property": "optical response and colour of a metal", "method": {"name": "r²SCAN", "program": "dft", "known_error": "In our tests on 21 metals, its reflectance near 633 nm missed the measured one by 4 percentage points in the median, but by 19 to 28 in copper, TiN and AuAl₂, and in an earlier test by 38 in VN."}, "notes": ["The spectrum is that of independent particles, without local fields or spin–orbit coupling. The free electrons' damping isn't calculated, but taken as 0.1 eV. The transitions between bands are smeared by 0.1 eV, and their lifetimes, which would smooth peaks and dips, are left out.", "A reflectance is a flat surface's at normal incidence, and the colour is that of its mirror reflection in daylight. They and ε are means over polarisations. The film is free-standing and has that mean ε, and the sunlight is AM1.5G. The sphere is far smaller than the wavelength, and a value for a range is a mean over photon energy. The dip is the lowest clear local minimum from 390 to 750 nm, and its place is only rough.", "The lowest plasmon is taken as the first energy at which ε₁ rises through zero with an ε₂ under 2, or under 5 if that zero is sharp. The strongest peak of energy loss can lie far higher. Over 8 eV ε₁ often grazes zero, so the plasmon can be many eV wide, and another zero could have counted. Its energy hasn't been tested against measurement."], "structure": {"cell": {"a": 15.839, "b": 4.169, "c": 9.822, "beta": 125.95}, "sites": [["Y", "2a", 0, 0, 0], ["Y", "4i", 0.3206, 0, 0.316], ["Ga", "4i", 0.1209, 0, 0.8411], ["Ga", "4i", 0.3375, 0, 0.7317], ["Al", "2c", 0, 0, 0.5], ["Al", "4i", 0.1566, 0, 0.4243], ["Al", "4i", 0.3231, 0, 0.9768], ["Al", "4i", 0.4898, 0, 0.7067]], "relaxed_in": "r²SCAN", "starting_structure": "a calculated one from the Alexandria database"}, "values": {"unscreened_plasma_energy_of_free_electrons_eV": 3.74, "least_unscreened_plasma_energy_over_polarisations_eV": 3.44, "polarisation_of_plasmon_and_onset": "in the direction in which the crystal conducts best", "lowest_plasmon_eV": 14.67, "interband_onset_eV": null, "reflectance_percent": {"450 nm": 63, "550 nm": 64, "633 nm": 64, "650 nm": 63}, "permittivity_at_633_nm": {"ε1": -4.6, "ε2": 32}, "dip_in_reflectance": {"wavelength_nm": 480, "reflectance_percent": 62}, "interband_ε2": {"0.5 eV": 95, "0.75 eV": 71, "1 eV": 56, "1.25 eV": 48, "1.5 eV": 40, "2 eV": 32, "3 eV": 21, "5 eV": 6.4}, "plasmonic_quality_−ε1/ε2_at_633_nm": 0.14, "colour_CIELAB": {"L*": 84, "a*": 0, "b*": 1, "C*": 1}, "sunlight_absorbed_by_an_opaque_piece_percent": 33, "daylight_through_a_10_nm_film_percent": 14, "width_of_hyperbolic_range_eV": 0.0, "absorption_of_a_small_sphere_in_water_um2_per_um3": {"400 to 700 nm": 10, "700 to 1350 nm": 3.4}, "mean_interband_ε2_from_800_to_2500_nm": 60}, "ground_state": {"method": "r²SCAN", "program": "dft", "energy_above_hull_meV_per_atom": 12, "magnetic_order": "none"}, "notes_on_the_results": {"notes": ["The free electrons' plasma energy is 3.74 eV (4.0 at 25° from c, 3.7 at 11° from a and 3.4 along b). The plasmon is given for light polarised in the direction in which the crystal conducts best. With the transitions between bands, the lowest plasmon lies at 14.67 eV, where that polarisation's ε₁ rises through zero and ε₂, with the free electrons' part, is 0.10.", "For light polarised in the direction in which the crystal conducts best, the ε₂ of the transitions between bands is already over 1 at 0.3 eV, the lowest energy that is looked at, so no onset is given. A clear window, in which it stays under 1 just above the plasmon, is looked for only where the plasmon lies under 5 eV.", "At 633 nm, depending on the polarisation, the reflectance runs from 62 to 65%, a contrast of 3 points.", "The absorption of a small sphere of it in water has no strong, clear peak between 0.5 and 5 eV, but rises to 60 μm² per μm³ by 5 eV. The sphere's plasmon needs ε₁ near −3.5 and a small ε₂.", "From 0.84 eV to 1.22 eV, ε₁ is negative for one polarisation and positive for another. But to count as hyperbolic it has to be larger in size than ε₂ in both, and no such range is 0.05 eV wide. Within that stretch it comes nearest at 1.00 eV, where ε is −12 + 62i at 14° from c and 2.9 + 59i at 50° from a."]}, "run_times": {"this_property": ["r²SCAN single point with independent-particle optics (14 atoms, 288 k-points, 92 empty bands): 18 min on 16 vCPUs (AMD EPYC)."]}}